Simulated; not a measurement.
{"material": "amorphous N₂₉H₂₇C₂₃Si₂₁ at 2.923 g/cm³", "family": "covalent amorphous films", "design": {"base": "Si", "second": "N", "second_percent": 29, "third": "H", "third_percent": 27, "fourth": "C", "fourth_percent": 23, "packing": 105}, "nominal_atomic_percent": {"C": 23.0, "H": 27.0, "N": 29.0, "Si": 21.0}, "method": "One cell of this glass, which learned potentials quenched from the melt and DFT then relaxed. One cell's values scatter about the glass's. Springs hindered gas molecules from forming while it was hot, and where there is Si they also hinder any O from bonding to C or H. The density is an input. So fast a quench leaves far more dangling bonds than a real film has, and the composition may really crystallise or unmix. VASP then calculated the cells in r²SCAN+rVV10 at one k-point, without spin. A cell counts as relaxed if no force is over 0.15 eV/Å. A learned potential proposes how the ions follow a strain or a field, and directions in which it slides are pinned. That can leave one cell's modulus a fifth too high. The moduli are Voigt's averages, an upper bound. Neighbours are counted within 0.4 Å of the sum of their covalent radii but not across four-membered rings, and their means are over the atoms other than hydrogen. The mean bond length averages each kind of bond's median, and leaves out bonds to hydrogen. The formation energy is from the elements' crystals and molecules, whose runs had their own cutoff and k-meshes, with no correction. The electrons' responses are plain r²SCAN's. The spectrum is of independent electrons on a finer mesh, with the empty bands raised by HSE06's shift. The index is at 633 nm, from ε∞ in a finite field, with that spectrum's dispersion. A defect's absorption can pull a cell's index below √ε∞.", "check_against_measurements": {"summary": "Against measurements on deposited films, at their measured densities, this method's mean error, and its root-mean-square error in a change, were: Young's modulus 15% high and 31% (9 cases, and 4 with no value); index 31% high and 76% (10 cases, and 7 with no value); dielectric constant κ 4% low and 23% (13 cases, and 1 with no value). Over amorphous materials of all sorts, they were 1% high and 2% for 50 bond lengths, and 1% high and 13% for 53 coordination numbers. The index did no better than predicting no change. No formation energy or thermal conductivity was compared.", "properties": {"Young's modulus": {"bar": "missed, with an error in a change of 31%, against a bar of 22% and 143% for predicting no change", "least_change_taken_as_resolved": "37%"}, "dielectric constant κ": {"bar": "missed, with an error in a change of 23%, against a bar of 15% and 40% for predicting no change", "least_change_taken_as_resolved": "27%"}, "mean bond length": {"bar": "missed, with an error in a change of 2.7% among films, against a bar of 2% and 22% for predicting no change", "least_change_taken_as_resolved": "4%"}, "mean coordination number": {"bar": "missed, with an error in a change of 13% (15% among films), against a bar of 10% and 69% for predicting no change", "least_change_taken_as_resolved": "17%"}}, "failed": {"refractive index": "an error in a change of 76%, against a bar of 3.5% and 18% for predicting no change"}}, "atoms_in_the_cell": {"C": 28, "H": 33, "N": 35, "Si": 25}, "density_g_per_cm3": 2.923, "youngs_modulus_gpa": 255.128, "mean_coordination": 3.534, "mean_bond_length_angstrom": 1.672, "formation_energy_ev_per_atom": -0.358, "pressure_gpa": 16.534, "static_dielectric_constant": 8.207, "refractive_index": 2.214, "bulk_modulus_gpa": 206.938, "shear_modulus_gpa": 98.541, "electronic_dielectric_constant": 4.542, "hse06_gap_between_levels_at_gamma_ev": 2.544, "failures": [], "structure_from_the_learned_potential": {"cubic_cell_side_angstrom": 9.609, "positions_angstrom": {"C": [[6.19, 3.376, 8.855], [5.304, 9.013, 1.523], [4.352, 1.711, 5.271], [4.444, 6.32, 3.969], [6.259, 6.946, 2.689], [0.886, 0.858, 7.524], [5.337, 8.135, 2.738], [3.951, 7.53, 3.212], [4.176, 3.012, 4.604], [2.746, 9.58, 6.221], [2.886, 1.249, 5.523], [2.99, 8.296, 4.099], [1.972, 9.59, 7.404], [6.37, 1.386, 3.713], [5.076, 0.821, 4.307], [6.058, 2.252, 2.472], [7.196, 5.006, 1.662], [5.95, 6.346, 4.039], [6.052, 5.951, 1.594], [5.66, 2.38, 0.027], [3.255, 8.462, 5.46], [6.559, 0.247, 1.237], [2.102, 2.325, 6.225], [0.719, 1.82, 6.428], [3.982, 6.266, 5.347], [3.277, 7.174, 1.927], [6.399, 5.002, 4.512], [6.2, 1.716, 1.245]], "H": [[5.739, 8.706, 3.554], [0.044, 2.637, 6.666], [3.832, 6.41, 1.408], [1.661, 6.211, 1.221], [5.708, 3.26, 2.541], [4.48, 0.096, 1.634], [7.446, 4.747, 2.68], [8.067, 8.063, 3.522], [4.723, 5.681, 5.859], [8.526, 2.521, 1.906], [6.217, 7.063, 4.816], [4.69, 0.152, 7.822], [5.667, 4.661, 5.234], [4.054, 3.737, 5.395], [3.361, 0.303, 0.294], [5.078, 3.289, 4.116], [5.985, 6.442, 0.623], [3.343, 8.047, 1.314], [4.137, 5.415, 3.469], [2.026, 3.22, 5.646], [6.326, 4.263, 3.74], [5.143, 5.397, 1.688], [6.597, 8.517, 5.336], [0.389, 8.49, 6.879], [4.612, 1.979, 7.373], [7.279, 7.268, 2.563], [4.394, 0.606, 3.493], [2.507, 2.563, 7.203], [3.717, 4.734, 2.007], [6.954, 9.574, 0.284], [5.238, 9.514, 4.846], [7.013, 4.069, 1.156], [5.1, 8.436, 0.63]], "N": [[2.446, 9.469, 0.491], [9.068, 2.938, 9.2], [9.073, 4.045, 4.483], [3.509, 3.755, 2.012], [0.256, 8.342, 5.888], [1.914, 6.76, 2.023], [8.17, 6.246, 6.297], [1.762, 8.816, 3.544], [0.06, 6.495, 3.907], [7.65, 3.662, 6.783], [1.953, 1.747, 2.81], [1.379, 5.021, 9.068], [7.218, 9.092, 5.889], [8.793, 1.842, 2.61], [4.094, 7.532, 6.011], [4.047, 4.677, 9.517], [2.032, 4.498, 4.169], [8.456, 5.507, 8.816], [5.768, 6.15, 7.795], [1.124, 5.819, 6.5], [0.169, 1.253, 5.06], [5.153, 1.843, 6.517], [9.036, 7.35, 1.429], [9.458, 0.337, 0.482], [7.678, 1.167, 7.735], [0.661, 7.584, 8.681], [7.736, 8.094, 8.529], [0.24, 4.567, 1.779], [4.397, 1.908, 9.426], [1.871, 2.502, 0.327], [3.439, 4.627, 7.183], [8.618, 8.924, 3.509], [3.261, 7.146, 8.576], [5.319, 8.981, 7.988], [7.166, 2.085, 4.782]], "Si": [[1.473, 1.063, 1.18], [7.681, 0.512, 2.643], [0.461, 5.993, 8.085], [0.549, 4.915, 3.464], [3.478, 3.139, 0.456], [2.826, 3.181, 3.386], [0.033, 6.748, 5.568], [0.66, 7.673, 2.771], [7.849, 3.818, 8.471], [1.712, 0.774, 4.154], [7.862, 4.739, 5.499], [7.421, 6.568, 7.824], [9.076, 8.319, 0.034], [9.172, 1.298, 8.67], [6.936, 9.268, 7.569], [8.734, 2.446, 4.195], [8.712, 5.713, 1.1], [5.005, 4.548, 8.101], [0.765, 3.724, 0.372], [8.76, 9.362, 5.203], [4.641, 7.478, 7.634], [2.918, 5.454, 8.606], [2.565, 5.195, 5.752], [6.83, 2.159, 6.492], [2.141, 8.417, 8.77]]}}, "structure_relaxed_by_dft": {"cubic_cell_side_angstrom": 9.609, "positions_angstrom": {"C": [[6.187, 3.401, 8.892], [5.287, 8.99, 1.525], [4.335, 1.73, 5.268], [4.448, 6.294, 3.967], [6.26, 6.928, 2.693], [0.85, 0.842, 7.512], [5.328, 8.118, 2.745], [3.942, 7.504, 3.212], [4.17, 3.019, 4.583], [2.766, 9.586, 6.239], [2.878, 1.259, 5.505], [2.975, 8.274, 4.099], [1.976, 9.593, 7.387], [6.351, 1.404, 3.729], [5.071, 0.823, 4.32], [6.055, 2.272, 2.493], [7.216, 5.005, 1.686], [5.958, 6.338, 4.044], [6.039, 5.913, 1.614], [5.665, 2.386, 0.048], [3.253, 8.461, 5.448], [6.519, 0.247, 1.241], [2.112, 2.319, 6.254], [0.718, 1.826, 6.43], [3.989, 6.261, 5.345], [3.276, 7.162, 1.919], [6.404, 4.997, 4.522], [6.184, 1.716, 1.27]], "H": [[5.736, 8.692, 3.561], [0.046, 2.654, 6.656], [3.843, 6.423, 1.366], [1.661, 6.217, 1.193], [5.761, 3.305, 2.531], [4.448, 0.06, 1.631], [7.477, 4.766, 2.709], [8.004, 8.086, 3.564], [4.72, 5.65, 5.848], [8.621, 2.519, 1.902], [6.227, 7.065, 4.816], [4.671, 0.088, 7.616], [5.673, 4.658, 5.256], [4.04, 3.761, 5.358], [3.4, 0.31, 0.233], [5.069, 3.286, 4.084], [5.939, 6.387, 0.634], [3.314, 8.059, 1.331], [4.166, 5.376, 3.473], [2.072, 3.23, 5.695], [6.352, 4.249, 3.756], [5.145, 5.336, 1.759], [6.616, 8.533, 5.359], [0.436, 8.535, 6.848], [4.591, 1.955, 7.387], [7.28, 7.264, 2.549], [4.398, 0.605, 3.495], [2.524, 2.514, 7.241], [3.603, 4.792, 1.982], [6.933, 9.593, 0.289], [5.233, 9.518, 4.868], [7.086, 4.051, 1.191], [5.095, 8.403, 0.628]], "N": [[2.49, 9.462, 0.443], [9.064, 2.95, 9.223], [9.073, 4.041, 4.495], [3.459, 3.8, 2.003], [0.275, 8.331, 5.866], [1.91, 6.742, 2.014], [8.179, 6.249, 6.313], [1.739, 8.816, 3.524], [0.043, 6.483, 3.9], [7.649, 3.67, 6.807], [1.956, 1.746, 2.749], [1.372, 5.027, 9.064], [7.244, 9.093, 5.921], [8.778, 1.846, 2.641], [4.14, 7.541, 5.979], [4.047, 4.696, 9.515], [2.025, 4.493, 4.183], [8.453, 5.52, 8.834], [5.778, 6.137, 7.793], [1.106, 5.79, 6.502], [0.19, 1.261, 5.056], [5.136, 1.887, 6.521], [9.04, 7.368, 1.436], [9.485, 0.353, 0.494], [7.653, 1.191, 7.766], [0.647, 7.586, 8.681], [7.719, 8.099, 8.56], [0.242, 4.568, 1.786], [4.409, 1.92, 9.449], [1.883, 2.508, 0.278], [3.44, 4.608, 7.178], [8.585, 8.929, 3.531], [3.255, 7.132, 8.539], [5.308, 8.985, 7.981], [7.163, 2.09, 4.805]], "Si": [[1.513, 1.057, 1.122], [7.662, 0.52, 2.645], [0.448, 6.003, 8.09], [0.549, 4.909, 3.47], [3.477, 3.157, 0.45], [2.809, 3.182, 3.375], [0.039, 6.744, 5.563], [0.654, 7.656, 2.77], [7.85, 3.832, 8.494], [1.732, 0.788, 4.111], [7.867, 4.738, 5.514], [7.422, 6.579, 7.827], [9.078, 8.337, 0.038], [9.187, 1.313, 8.662], [6.933, 9.283, 7.593], [8.735, 2.442, 4.219], [8.717, 5.729, 1.112], [4.998, 4.54, 8.094], [0.776, 3.729, 0.374], [8.784, 9.372, 5.216], [4.651, 7.466, 7.613], [2.912, 5.448, 8.595], [2.558, 5.198, 5.758], [6.821, 2.171, 6.513], [2.14, 8.407, 8.738]]}}, "run_times": ["melt and quenches on learned NEPs in LAMMPS, and an anneal on PET-MAD-S 1.6, 6 runs (121 to 122 atoms): 5,522 to 7,152 s each on 4 vCPUs (AMD EPYC, Intel Xeon).", "r²SCAN+rVV10 relaxation in VASP, 6 runs (121 to 122 atoms): 237 to 1,025 s each on 16 vCPUs (AMD EPYC, Intel Xeon).", "r²SCAN response to a field in VASP, 4 runs (121 to 122 atoms): 330 to 872 s each on 16 vCPUs (AMD EPYC, Intel Xeon).", "r²SCAN+rVV10 force constants in VASP, 4 runs (121 to 122 atoms): 403 to 1,069 s each on 16 vCPUs (AMD EPYC, Intel Xeon).", "r²SCAN+rVV10 elastic constants in VASP, 6 runs (121 to 122 atoms): 514 to 861 s each on 16 vCPUs (AMD EPYC, Intel Xeon).", "HSE06 levels in VASP, 4 runs (121 to 122 atoms): 68 to 99 s each on 16 vCPUs (AMD EPYC, Intel Xeon).", "r²SCAN optical spectrum in VASP, 4 runs (121 to 122 atoms): 253 to 351 s each on 16 vCPUs (AMD EPYC, Intel Xeon)."]}